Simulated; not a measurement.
{"formula": "Ta3TeIBr6", "space_group": "P3m1", "property": "effective masses", "method": {"name": "r²SCAN+rVV10 without spin–orbit coupling or phonons, as the bare bands' conductivity masses, averaged over each edge's carriers at 300 K", "program": "The DFT code and BoltzTraP2 26.3.1", "known_error": "We have no test on bands as narrow as its holes', whose masses depend strongly on the functional, and whose real carriers often hop as small polarons, while in our tests the electrons' masses of 12 semiconductors were 8% off HSE06's."}, "notes": ["A carrier's mass is the harmonic mean over directions.", "The distance to the next band is the least at one k-point, among the states within 0.1 eV of the edge."], "caution": "The crystal's structure or ground state is in some doubt; see the notes after the results.", "values": {"electron_mass_mₑ": 2.5, "electron_masses_by_direction_mₑ": {"in the ab plane": 9.3, "along c": 1.0}, "electron_density_of_states_mass_mₑ": 5.5, "effective_density_of_conduction_states_at_300_K_per_cm3": 3.2e+20, "conduction_bottom_at": "M", "distance_to_the_next_conduction_band_eV": 0.89, "hole_mass_mₑ": 6.7, "hole_masses_by_direction_mₑ": {"in the ab plane": 8.0, "along c": 5.1}, "hole_density_of_states_mass_mₑ": 10, "effective_density_of_valence_states_at_300_K_per_cm3": 8.2e+20, "valence_top_at": "M", "distance_to_the_next_valence_band_eV": 0.0}, "structure": {"cell": {"a": 7.236, "c": 6.779}, "sites": [["Ta", "3d", 0.1339, 0.8661, 0], ["Te", "1a", 0, 0, 0.3132], ["I", "1b", "1/3", "2/3", 0.7589], ["Br", "3d", 0.5, 0.5, 0.2023], ["Br", "3d", 0.8324, 0.1676, 0.753]], "relaxed_in": "r²SCAN+rVV10", "starting_structure": "a calculated one, made by putting other elements into a structure from the Materials Project or the Crystallography Open Database and relaxing it with the learned potential PET-OMat"}, "ground_state": {"method": "r²SCAN+rVV10", "program": "dft", "energy_above_hull_meV_per_atom": 0, "magnetic_order": "none"}, "notes_on_the_results": {"notes": ["The remaining notes are on the crystal's structure and ground state.", "At its size, the gap in r²SCAN+rVV10 is typically 20 to 40% too narrow, by our tests, and can be under half the real one."]}, "run_times": {"this_property": ["r²SCAN+rVV10 single point with band energies, 5 runs (11 atoms, 5×5×5 k-mesh): from 8 s (bands at 27 k-points) to 33 s (bands at 320 k-points) on 16 vCPUs, summing to 97 s.", "BoltzTraP2, band interpolation and Boltzmann transport (11 atoms, 3 bands, 412 irreducible k-points): 3 s on 4 vCPUs (Intel Xeon).", "Together these used 26 vCPU-minutes."]}}